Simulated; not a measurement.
{"property": "capture of carriers at a defect's level", "host": "polar orthorhombic HfO₂", "formula": "HfO2", "space_group": "Pca2_1", "defect": "Mg on a site of Hf", "symbol": "Mg_Hf", "level": "(+1/0)", "method": "Every value is calculated by DFT, and not measured, in our plane-wave PAW DFT code. Each is under its method's name: the screened hybrid HSE06; DD-r²SCAN, which is r²SCAN with a share of 1/ε∞ = 0.212 of unscreened exact exchange; the middle-range hybrid HISS; or plain r²SCAN, whose gap is too narrow. The cell has 144 sites, on r²SCAN's lattice, with one mean-value k-point and smooth cutoffs centred on 510 eV (HSE06 and HISS) and 540 eV (DD-r²SCAN and r²SCAN). Each charge's start came from a search of many sites, shapes and spins in r²SCAN and HSE06, on an earlier build. HSE06 relaxed those starts. To find two states that a downhill path joins, one charge's structure is then given the other charge and relaxed. Each method relaxed both states at those spins, and followed each along the line through the minima, with closed shells kept unpolarised. Lower electronic states were searched for at both minima's structures, and not at the other points. The points take a looser SCF tolerance than the default, which moved a test's energy by under 0.2 meV. Where the carrier leaves its orbital on the defect, the difference of the two curves is extended as a straight line. Levels have Kumagai and Oba's correction (Phys. Rev. B 89, 195205), and count from that method's own band edges. The ions beyond the cell are added, as a second vibration that a point charge displaces, to the relaxation energies, Huang–Rhys factors, light, barriers and cross-sections. Cross-sections follow Alkauskas, Yan and Van de Walle (Phys. Rev. B 90, 075202), on each method's anharmonic curves. All take HSE06's electron–phonon coupling with the bands within 26 meV of the edge, uncorrected for the cell's charge, and a point charge's Sommerfeld factor at HSE06's harmonic mean mass. That analysis is by our own code. There is no spin–orbit coupling, dispersion term, vibrational entropy or narrowing of the gap by vibrations.", "lab_check": {"result": "This kind missed most of the marks that were set before it was compared with measurements. Only its levels passed. The figures are HSE06's, mostly for Si, Ge and GaN, and no gate oxide or silicon nitride was checked.", "levels": "Passed in HSE06 and DD-r²SCAN, and missed in the other two. 55 of 57 were found, and missed by 0.13 eV on average (10% of the gap), and by up to 0.67. DD-r²SCAN's missed by 0.13, HISS's by 0.18 and r²SCAN's by 0.28. Differences within a host missed by 0.14 eV, which is 90% of their mean size, though those over 0.2 eV had the right sign in 93% of pairs. The only three in oxides (Ga₂O₃ and ZnO) were all about 0.4 eV too shallow (34 to 71% of their depth). HSE06's gaps of GaN and AlN are 8% too narrow, and the other hybrids' 5 to 16% too wide. Oxides' gaps may be further off.", "relaxation_energies": "Missed. 20 were too large by 0.17 eV on average (53% of the measured mean), as an offset and not a factor, and the other hybrids' were larger still. In GaN about 0.07 eV of that comes from how the measured ones are defined. Changes within a host were good to 28%, and those over 0.1 eV had the right sign in 96% of pairs. Ten phonon energies were 37% too low, largely as they leave out the ions beyond the cell.", "light": "Missed. All 16 energies were too low, by 0.45 eV on average (17%; DD-r²SCAN's missed by 12% and HISS's by 11%) and by up to 1.3 in ZnO, though changes over 0.2 eV within a host all had the right sign. Ten widths in GaN were within 11% on average, but their order was unreliable.", "cross_sections": "Missed badly. 30 of 44 got a value. The 16 that release under three times their relaxation energy were off by a median factor of 10, and by up to 10⁵. The other 14 were off by a median factor of about 6,000, and by up to 10¹⁰ or more, nearly all too low, as were all 7 at attractive centres.", "barriers": "Missed. The cross-sections' own had a value for only 11, which missed by 0.02 eV on average, or as much as their size. Of the 16 classical barriers on the curves, 8 were under 0.1 eV, and the rest were 0.12 to 2.3 eV. So a high barrier or a small cross-section here doesn't show that the real capture is slow."}, "known_error": "A random sample, of 69 levels of 25 defects, was repeated in HSE06 in a cell about twice as large, at one k-point. In gaps over 2 eV the levels moved by 0.3% of the gap on average, the relaxation energies by 1.5% of their mean and the barriers by 5% of theirs. In narrower gaps those were 1.3%, 7% and 27%, the last mostly in a few cases. Cross-sections typically moved under twofold, but at worst by over 10⁵ (in Ge). By the later, fuller set of those repeats, about one in nine distances between the minima, and one in seven Huang–Rhys factors, moved by 10% or more. Searching 26 crossings in all coordinates changed their barriers by about 20% of their mean, and lowered 5 by over 0.1 eV. In a small cell, VASP's HSE06 repeated 172 sums of the two relaxation energies to 0.3% of their mean in the wider gaps, and to 0.5% in the narrower. In one more it ended in another electronic state, and was 55% higher. A barrier that rests on an extended curve is rough. Searching 61 defects again, with three times the random moves, found a lower state at 7 of their 183 stable charges (4%).", "definitions": "Q is the mass-weighted distance along the straight line from the higher charge's minimum (x = 0) to the lower's (x = 1). A charge's relaxation energy is its energy at the other's structure above its own minimum. Its phonon energy is from the cell's curvature along Q about that minimum, and its Huang–Rhys factor counts the phonons in its relaxation. A barrier on the curves is the least classical energy at which the two states meet, with the carrier at its band's edge. Tunnelling or a crossing off the line can make a real activation energy far lower, and a repulsive centre's field adds to it. Marcus's is (released − λ)²/4λ, for the mean relaxation energy λ, where the two are within twofold. A capture is inverted if it releases more than the final charge's relaxation energy. Light's energies are vertical ones, between the level and that band's edge. They're given where they lie in the gap and both charges keep the carrier on the defect, and don't show that it glows. A width is at half height, for a Gaussian. It takes one vibration along the line for all those in the cell, and so is narrower than they would give wherever soft and stiff ones both take part. A cross-section is for direct capture by many phonons alone, into one final structure, and is the coefficient over √(3kT/m), with the density-of-states mass. It leaves out capture through excited or hydrogen-like states, other vibrations, Auger capture and light, so a real one can be far larger. The carrier is taken to be in its band, though many oxides trap holes by themselves. A host's atom between the sites, with an empty site beside it, has sometimes just swung aside by about 1 Å, with its bonds whole. A small v is a vacancy.", "notes_with_values_in_HSE06_unless_they_name_another_method": ["Some of these results are doubtful; see the notes after them."], "band_gap_eV": {"HSE06": 6.09, "DD-r²SCAN": 6.88, "HISS": 6.97, "r²SCAN": 4.94}, "level_above_valence_band_eV": {"HSE06": 0.9, "DD-r²SCAN": 1.36, "HISS": 1.47, "r²SCAN": 0.23}, "distance_between_the_minima_u½Å": {"HSE06": 3.05, "DD-r²SCAN": 3.17, "HISS": 3.24, "r²SCAN": 2.47}, "longest_move_of_an_atom_Å": {"HSE06": 0.16, "DD-r²SCAN": 0.17, "HISS": 0.18, "r²SCAN": 0.14}, "part_of_each_relaxation_energy_from_ions_beyond_the_cell_eV": 0.29, "states": [{"charge": 1, "net_spin_μB": 1, "structure_in_HSE06": "One O lies between the sites, with 1 O at 1.45 Å and 3 Hf at 2.12 to 2.52 Å. One Mg lies on a 7-fold site of Hf, with 6 O at 2.05 to 2.16 Å. A 3-fold site of O is empty, 1.15 Å from the O and 2.38 Å from the Mg. Those two atoms are 3.43 Å apart.", "relaxation_is_a_rough_one_from_an_extended_curve_in": "HSE06 and r²SCAN", "relaxation_energy_eV": {"HSE06": 1.2, "DD-r²SCAN": 1.29, "HISS": 1.5, "r²SCAN": 0.87}, "phonon_energy_meV": {"HSE06": 29, "DD-r²SCAN": 30, "HISS": 31, "r²SCAN": 28}, "Huang_Rhys_factor": {"HSE06": 34.0, "DD-r²SCAN": 37.0, "HISS": 43.0, "r²SCAN": 24.0}}, {"charge": 0, "net_spin_μB": 0, "structure_in_HSE06": "One O lies between the sites, with 1 O at 1.45 Å and 3 Hf at 2.12 to 2.52 Å. One Mg lies on a 7-fold site of Hf, with 6 O at 2.04 to 2.25 Å. Those two atoms are 3.44 Å apart.", "relaxation_energy_eV": {"HSE06": 1.43, "DD-r²SCAN": 1.51, "HISS": 1.58, "r²SCAN": 1.18}, "phonon_energy_meV": {"HSE06": 34, "DD-r²SCAN": 34, "HISS": 34, "r²SCAN": 37}, "Huang_Rhys_factor": {"HSE06": 37.0, "DD-r²SCAN": 39.0, "HISS": 41.0, "r²SCAN": 28.0}}], "electron_capture": {"reaction": "Mg_Hf(+1) + e⁻ → Mg_Hf(0)", "centre": "attractive", "energy_released_eV": {"HSE06": 5.19, "DD-r²SCAN": 5.51, "HISS": 5.5, "r²SCAN": 4.71}, "barrier_rests_on_an_extended_curve_in": "r²SCAN", "barrier_on_the_curves_eV": {"HSE06": "over 2.5", "DD-r²SCAN": "over 2.5", "HISS": "over 2.5"}, "Marcus's_barrier_eV": {"HSE06": "over 2.5", "DD-r²SCAN": "over 2.5", "HISS": "over 2.5", "r²SCAN": "over 2.5"}, "emitted_light_eV": {"HSE06": 3.76, "DD-r²SCAN": 4.01, "HISS": 3.92, "r²SCAN": 3.53}, "its_width_at_0_K_eV": {"HSE06": 0.57, "DD-r²SCAN": 0.58, "HISS": 0.59, "r²SCAN": 0.57}, "absorbed_light_that_frees_the_carrier_eV": {"DD-r²SCAN": 6.81}, "doubts_on_the_cross_section": "In HSE06 the capture releases over three times its relaxation energy, where one vibration gives far too little, and other routes usually take over. An attractive centre often captures much faster through its hydrogen-like states.", "direct_multiphonon_cross_section_at_300_K_cm²": {"HSE06": "under 1e-24", "DD-r²SCAN": "under 1e-24", "HISS": "under 1e-24", "r²SCAN": "under 1e-24"}, "in_HSE06": {"coupling_eV_per_u½Å": 0.0075, "coupling_taken_at": "Mg_Hf(+1)", "Sommerfeld_factor_at_300_K": 10.0}}, "hole_capture": {"reaction": "Mg_Hf(0) + h⁺ → Mg_Hf(+1)", "centre": "neutral", "energy_released_eV": {"HSE06": 0.9, "DD-r²SCAN": 1.36, "HISS": 1.47, "r²SCAN": 0.23}, "barrier_rests_on_an_extended_curve_in": "HSE06, DD-r²SCAN and r²SCAN", "barrier_on_the_curves_eV": {"HSE06": 0.02, "DD-r²SCAN": 0.0, "HISS": 0.0}, "Marcus's_barrier_eV": {"HSE06": 0.03, "DD-r²SCAN": 0.0, "HISS": 0.0, "r²SCAN": 0.15}, "emitted_light_eV": {"DD-r²SCAN": 0.07}, "absorbed_light_that_frees_the_carrier_eV": {"HSE06": 2.33, "DD-r²SCAN": 2.87, "HISS": 3.05, "r²SCAN": 1.41}, "doubts_on_the_cross_section": "A value over 1.2e-14 cm² passes what s-wave scattering allows at 300 K, so it only shows that the capture is very fast.", "direct_multiphonon_cross_section_at_300_K_cm²": {"HSE06": 2.3e-14, "DD-r²SCAN": 5.5e-14, "HISS": 5.6e-14, "r²SCAN": 2.9e-16}, "its_range_among_the_hybrids_in_decades": 0.4, "in_HSE06": {"coupling_eV_per_u½Å": 0.039, "coupling_taken_at": "Mg_Hf(+1)", "Sommerfeld_factor_at_300_K": 1.0, "coefficient_at_300_K_cm³_per_s": 1.5e-07, "cross_section_cm²": {"150 K": 3.1e-14, "450 K": 1.9e-14}, "its_activation_energy_near_300_K_eV": -0.01}}, "agreement_between_methods": {"the_level_lies": {"in the gap's lower half": "HSE06, DD-r²SCAN, HISS and r²SCAN"}, "the_lower_barrier_on_the_curves_is": {"the hole's": "HSE06, DD-r²SCAN, HISS and r²SCAN"}, "the_electron's_capture_is": {"inverted": "HSE06, DD-r²SCAN, HISS and r²SCAN"}, "the_hole's_capture_is": {"not inverted": "HSE06, HISS and r²SCAN", "inverted": "DD-r²SCAN"}, "range_of_λ_among_the_hybrids_as_percent_of_its_mean": 16}, "atoms_in_HSE06": {"orbital_that_takes_the_carrier": "By Löwdin's projections at x = 0.5 and one k-point, which can make like atoms differ, it has 66% on O5 (mostly p), 9% on O7 (mostly p) and 7% on O11 (mostly p), and 4% on the half of the atoms that is furthest from the defect.", "bonds_and_near_distances_that_change_most_Å_from_+1_to_0": ["O5–Hf5 2.272 → 2.050", "Hf4–O5 2.236 → 2.057", "O14–Hf4 2.197 → 2.329", "O6–Mg1 2.134 → 2.253", "Hf5–O13 2.061 → 2.168", "O15–Hf5 2.244 → 2.320"], "columns": "atom | place at x = 0, in Å from the defect's middle | move to x = 1, in Å | moments at x = 0 and 1, in μB | Bader charges likewise", "nearest_atoms": ["O1 | 0.36 0.46 1.40 | 0.00 0.00 -0.01 | 0.00 0.00 | -0.72 -0.72", "Mg1 | -0.45 -0.85 -1.67 | -0.06 0.14 -0.05 | 0.01 0.00 | 1.77 1.77", "O2 | 1.21 0.49 2.57 | 0.00 0.00 -0.01 | 0.00 0.00 | -0.76 -0.77", "O3 | 0.68 -2.08 -2.85 | -0.02 0.03 0.00 | 0.00 0.00 | -1.44 -1.44", "O4 | -1.81 -1.58 -0.29 | -0.01 0.02 -0.01 | 0.00 0.00 | -1.43 -1.43", "O5 | -1.29 0.95 -2.29 | -0.03 0.13 0.02 | 0.78 0.00 | -0.89 -1.42", "Hf1 | 2.02 -0.76 0.92 | 0.00 0.00 0.00 | 0.00 0.00 | 2.74 2.74", "O6 | 0.81 -1.87 -0.29 | -0.01 0.02 -0.01 | 0.00 0.00 | -1.43 -1.41", "O7 | 1.21 0.41 -2.23 | 0.07 0.00 -0.03 | 0.07 0.00 | -1.38 -1.41", "O8 | -2.05 -1.66 -2.88 | -0.02 0.00 0.00 | 0.01 0.00 | -1.41 -1.41", "Hf2 | -0.86 2.24 1.13 | 0.00 0.00 -0.01 | 0.00 0.00 | 2.76 2.76", "O9 | -1.33 1.18 2.98 | 0.00 0.00 0.00 | 0.00 0.00 | -1.37 -1.37", "Hf3 | -0.50 -0.63 3.51 | 0.00 0.00 -0.01 | 0.00 0.00 | 2.78 2.78", "O10 | -2.35 1.06 0.29 | -0.01 0.00 0.02 | 0.00 0.00 | -1.38 -1.39", "O11 | -3.83 0.40 -2.25 | -0.10 -0.01 0.00 | 0.06 0.00 | -1.35 -1.38", "Hf4 | -0.75 2.10 -4.13 | -0.03 -0.06 0.12 | 0.01 0.00 | 2.78 2.77", "Hf5 | -3.08 2.12 -1.50 | 0.09 -0.07 -0.04 | 0.01 0.00 | 2.78 2.78", "O12 | 3.91 1.08 -2.27 | 0.03 0.01 0.00 | 0.00 0.00 | -1.38 -1.38", "O13 | -4.44 3.06 -0.28 | 0.00 -0.01 -0.01 | 0.00 0.00 | -1.39 -1.40", "O14 | 0.80 3.08 -5.33 | 0.02 0.01 0.00 | 0.00 0.00 | -1.40 -1.40", "O15 | -4.63 3.07 -2.81 | 0.01 0.00 -0.02 | 0.00 0.00 | -1.39 -1.40"]}, "curves_in_HSE06": {"columns": "x | Q in u½Å | the cell's energy in eV above its own minimum, of Mg_Hf(+1) | of Mg_Hf(0). Brackets mark a point that the curve leaves out, as one charge's electrons are changing their state there or before it, and a dash one that wasn't obtained.", "points": ["-1.66 | -5.06 | 2.603 | 6.900", "-1.22 | -3.71 | 1.399 | 4.958", "-0.79 | -2.42 | 0.598 | 3.370", "-0.38 | -1.17 | 0.140 | 2.091", "0.00 | 0.00 | 0.000 | 1.141", "0.25 | 0.76 | 0.060 | 0.662", "0.50 | 1.53 | 0.238 | 0.304", "0.75 | 2.29 | 0.516 | 0.079", "1.00 | 3.05 | (0.834) | 0.000", "1.34 | 4.08 | (1.132) | 0.156", "1.65 | 5.04 | – | 0.620", "1.96 | 5.99 | – | 1.422", "2.27 | 6.93 | – | 2.626"]}, "host_crystal": {"primitive_cell_Å": ["0.0000 5.0301 0.0000", "0.0000 0.0000 5.0588", "5.2461 0.0000 0.0000"], "supercell_matrix": [[-2, 1, -1], [1, -2, -1], [-1, -2, 1]], "nearest_image_Å": 12.4, "means_over_directions_in_r²SCAN": {"optical_permittivity": 4.71, "static_permittivity": 21.6, "mean_longitudinal_optical_phonon_meV": 81}, "masses_of_one_band_and_valley_in_HSE06": {"electron": {"density_of_states": 1.9, "harmonic_mean": 1.8}, "hole": {"density_of_states": 3.5, "harmonic_mean": 1.9}}}, "notes_on_the_results": {"notes_with_values_in_HSE06_unless_they_name_another_method": ["The search for starts, in HSE06 or r²SCAN, met a state well under its own lowest Mg_Hf(+1), at this charge or another, in which the host had rearranged further or another defect had formed. That state wasn't taken as a start.", "This Mg_Hf(0) lies 0.53 eV above the lowest that was found at that charge, and so is metastable. The level between the two charges' lowest states is at 0.36 eV from the valence band's edge.", "In DD-r²SCAN the carrier changes its orbital on the defect between the minima. The curves keep to one orbital, so barriers beyond that change are less sure."]}, "run_times": ["HSE06 relaxation and search for lower electronic states in our DFT code, 4 runs (144 atoms): 28 to 55 s each on one H100.", "HSE06 in our DFT code: both charges' relaxations, the points of both curves, and the searches for lower electronic states (144 atoms): 251 s on one H100.", "HSE06 relaxation of the perfect supercell, and band edges in the primitive cell, in our DFT code (144 atoms): 20 s on one H200.", "HSE06 electron–phonon couplings with the band edges in our DFT code (144 atoms): 197 s on one H100.", "DD-r²SCAN in our DFT code: both charges' relaxations, the points of both curves, and the searches for lower electronic states (144 atoms): 291 s on one H100.", "DD-r²SCAN relaxation of the perfect supercell, and band edges in the primitive cell, in our DFT code (144 atoms): 23 s on one H200.", "HISS in our DFT code: both charges' relaxations, the points of both curves, and the searches for lower electronic states (144 atoms): 299 s on one H100.", "HISS relaxation of the perfect supercell, and band edges in the primitive cell, in our DFT code (144 atoms): 46 s on one H200.", "r²SCAN in our DFT code: both charges' relaxations, the points of both curves, and the searches for lower electronic states (144 atoms): 1,071 s on 32 vCPUs (AMD EPYC 9755).", "r²SCAN relaxation of the perfect supercell, and band edges in the primitive cell, in our DFT code (144 atoms): 34 s on 32 vCPUs (AMD EPYC)."]}